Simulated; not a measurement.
{"formula": "HgH4TeO6", "space_group": "Pna2_1", "property": "relaxed structure and formation energy", "method": {"name": "r²SCAN+rVV10", "program": "dft", "known_error": "On molecular and organic crystals with hydrogen in our tests, none with a Hubbard U, it put 14 formation energies 0.1 eV per atom below their measured enthalpies, and made volumes 5% too small, on average. Its competing phases and elements may have used any of our builds. Put on one zero, their energies agreed within 0.13 meV per atom in nine of ten, but about one magnetic run in fifty ended in another state."}, "notes": ["The values with spin–orbit coupling rest on a further run, with no atom moved. All the others leave it out.", "The hull is built from a list of measured and predicted phases of these elements, in the same method. Most of those were relaxed by a learned potential and then loosely by DFT, which in a few left the potential's cell as it was.", "The formation energy leaves out zero-point energy, which matters with so much hydrogen.", "A label such as H1 counts that element's sites, in the structure's order.", "The gap in r²SCAN+rVV10 is typically 20 to 30% too narrow, by our tests."], "caution": "Some of these results are doubtful; see the notes after them.", "values": {"formation_energy_eV_per_atom": -0.987, "energy_above_hull_meV_per_atom": 0, "cohesive_energy_eV_per_atom": 3.46, "band_gap_eV": 2.82, "gap_is_direct": true, "least_direct_gap_eV": 2.82, "density_g_per_cm3": 5.61, "volume_Å3_per_atom": 10.57, "magnetic_order": "none", "formation_energy_with_spin_orbit_eV_per_atom": -0.98, "band_gap_with_spin_orbit_eV": 2.81, "least_direct_gap_with_spin_orbit_eV": 2.81, "dimensions_of_bonding": 1, "is_polar": true, "nearest_neighbours_Å": {"H–O": 0.99, "Te–O": 1.91, "Hg–O": 2.03}, "neighbours": {"Hg": "4 O (2 at 2.03 to 2.04 and 2 at 2.65 to 2.71 Å, the nearest two 179° apart) [HgO₄, with angles of 78 to 179°; 2 more O at 2.88 to 2.89 Å]", "H1, H3 and H4": "1 O at 0.99 to 1.01 Å, facing 1 O at 1.53 to 1.72 Å (O–H···O 178°)", "H2": "1 O at 0.99 Å, facing 1 O at 1.78 Å (O–H···O 172°)", "Te": "6 O at 1.91 to 1.95 Å [TeO₆ octahedron, angles 86 to 92°]", "O1": "1 H at 1.78 Å (bonded to another atom), 1 Te at 1.91 Å and 1 Hg at 2.04 Å (Te–O–Hg 113°)", "O2": "1 H at 1.53 Å (bonded to another atom), 1 Te at 1.91 Å and 1 Hg at 2.03 Å (Te–O–Hg 117°)", "O3 and O5": "1 H at 0.99 to 1.00 Å, 1 Te at 1.93 Å and 1 Hg at 2.65 to 2.71 Å (Te–O–Hg 135 to 146°)", "O4 and O6": "1 H at 0.99 to 1.01 Å and 1 Te at 1.94 to 1.95 Å"}, "lowest_mixture_of_other_formulas": [{"formula": "H6TeO6", "space_group": "P2_1/c", "share_of_atoms": 0.542, "formation_energy_eV_per_atom": -1.067, "structure_is_from": "the Materials Project"}, {"formula": "Hg2TeO5", "space_group": "Pna2_1", "share_of_atoms": 0.333, "formation_energy_eV_per_atom": -0.81, "structure_is_from": "the Materials Project"}, {"formula": "H2O", "space_group": "R-3", "share_of_atoms": 0.125, "formation_energy_eV_per_atom": -1.067, "structure_is_from": "the Materials Project"}], "energy_above_that_mixture_meV_per_atom": -5}, "structure": {"cell": {"a": 10.469, "b": 6.089, "c": 7.958}, "sites": [["Hg", "4a", 0.0134, 0.1336, 0], ["H", "4a", 0.0892, 0.4992, 0.2769], ["H", "4a", 0.1436, 0.2833, 0.5721], ["H", "4a", 0.2105, 0.863, 0.7508], ["H", "4a", 0.24, 0.9212, 0.2824], ["Te", "4a", 0.1411, 0.6389, 0.9905], ["O", "4a", 0.0144, 0.8209, 0.0929], ["O", "4a", 0.0142, 0.4428, 0.906], ["O", "4a", 0.1249, 0.8045, 0.7844], ["O", "4a", 0.1549, 0.4574, 0.1894], ["O", "4a", 0.2211, 0.9629, 0.4005], ["O", "4a", 0.2317, 0.3418, 0.5787]], "relaxed_in": "r²SCAN+rVV10", "before_relaxation": {"source": "a calculated one from the Materials Project", "space_group": "Pna2_1", "cell": {"a": 11.024, "b": 6.175, "c": 8.436}, "sites": [["Hg", "4a", 0.0262, 0.1408, 0], ["H", "4a", 0.0839, 0.5129, 0.2732], ["H", "4a", 0.1545, 0.2929, 0.5631], ["H", "4a", 0.2174, 0.8659, 0.7741], ["H", "4a", 0.2179, 0.8428, 0.5162], ["Te", "4a", 0.1426, 0.6457, 0.9958], ["O", "4a", 0.0164, 0.8293, 0.0824], ["O", "4a", 0.0176, 0.4504, 0.9147], ["O", "4a", 0.1381, 0.7899, 0.7881], ["O", "4a", 0.1499, 0.4758, 0.1954], ["O", "4a", 0.2261, 0.9463, 0.4283], ["O", "4a", 0.2365, 0.3584, 0.5624]]}}, "notes_on_the_results": {"notes": ["DFT reaches this structure both by itself and after a learned potential has taken the relaxation's first steps. No distortion of lower symmetry was looked for, except any that an order of spins or orbitals brings, so the crystal may be unstable against one.", "Through its 4 O, Hg shares corners with 4 Te. Through its 6 O, Te shares corners with 4 Hg.", "The strongest bonds, judged by their lengths, form chains, and the shortest contact between those is H–O at 1.53 Å. Between atoms other than H it is O–O at 2.54 Å.", "The formation energy is relative to solid Hg, H₂ molecules, trigonal Te and O₂ molecules.", "Learned potentials relaxed some other structures of this formula and put them higher, and DFT didn't calculate them, so one may still be lower.", "The relaxed crystal is itself among the listed phases, one from Alexandria.", "No moments survive from a start with parallel spins.", "The band gap is direct, at Γ. The valence bands are as high at a point near k = (0.33, 0, 0), to within 0.01 eV. Here k is in the reciprocal axes of the conventional cell."]}, "run_times": {"relaxation_and_ground_state": ["The learned potential PET-MAD, first guess at the structure, which DFT may not use (48 atoms): 44 s on 4 vCPUs (AMD EPYC).", "r²SCAN+rVV10 single point, 2 runs (48 atoms, spin-polarised): 11 s (24 k-points) and 16 s (16 k-points) on 16 vCPUs (AMD EPYC).", "r²SCAN+rVV10 single point (48 atoms, 12 k-points): 15 s on 4 vCPUs (AMD EPYC).", "r²SCAN+rVV10 relaxation, 4 runs (48 atoms): from 21 s (12 k-points, 7 steps) to 38 s (12 k-points, 16 steps) on 16 vCPUs (AMD EPYC), summing to 1.9 min.", "r²SCAN+rVV10 single point with band energies, 3 runs (48 atoms, 24 k-points): from 12 s (bands at 7 k-points) to 28 s (bands at 45 k-points) on 16 vCPUs (AMD EPYC), summing to 53 s.", "r²SCAN+rVV10+SOC single point with band energies (48 atoms, 12 k-points, bands at 13 k-points): 33 s on 16 vCPUs (AMD EPYC).", "Together these used 65 vCPU-minutes."]}}